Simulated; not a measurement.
{"series": "The residual resistivity of amorphous Ti–Si–O with about 10 at.% O", "what_changes": "the share of Si, in place of Ti", "about": "These values are gathered from the members' own records, and the series may have further members that aren't given here. A pair of members is compared in the methods that have both. The methods disagree on it if two put it in opposite orders, each by more than any stated margin, and it's otherwise too close to tell if one is within that margin. Signs are counted likewise. A percentage is null where the mean size is within the margin. Agreement between methods doesn't show that they're right.", "quantities": [{"quantity": "the residual resistivity, in µΩ·cm", "methods_and_checks": ["The Kubo–Greenwood formula on plane-wave DFT in VASP, with our own extrapolation from an added scattering rate η to none, in three glasses of about 140 atoms that a learned potential quenched, with their atoms at rest after relaxations by a learned potential and then PBEsol. The cells' scatter leaves a value unsure by several per cent or more, in all the methods alike, so close members' order is unsure. We haven't tested the size of the glass's cell, or the speed of its quench. This method missed its lab check on glasses. r²SCAN (or PBEsol, for one with moments) was off by a factor of 1.5 on average, where our limit for passing is 1.35, against the measured resistivities of 14 amorphous alloys of transition metals with Si, Al or N. It was too low for 12 of them, and sevenfold too low for the richest in Si. It also put two of Ti with Si in the wrong order, among three pairs that differ only in composition. All were of two elements, only one had N, and none had Cu, Ru, Rh, Ir, B, C, O or two transition metals."], "members": [{"member": "17.9 at.% Si", "r²SCAN": 205.0, "PBEsol": 190.0, "LDA": 186.0}, {"member": "35.7 at.% Si", "r²SCAN": 214.0, "PBEsol": 206.0, "LDA": 205.0}, {"member": "54.3 at.% Si", "note": "In our lab check, glasses with 65% of Si or more came out too low, by up to sevenfold. A relaxation stopped early, with forces of up to 0.09 eV/Å and pressures of up to 0.1 GPa.", "r²SCAN": 196.0, "PBEsol": 188.0, "LDA": 188.0}], "agreement": {"margin": 10.0, "all methods": {"on_each_member's_sign": {"agree": 3, "disagree": 0}, "on_each_pair's_order": {"agree": 1, "disagree": 0, "too_close_to_tell": 2}}, "PBEsol against r²SCAN": {"on_each_member's_sign": {"agree": 3, "disagree": 0}, "on_each_pair's_order": {"agree": 1, "disagree": 0, "too_close_to_tell": 2}, "mean_difference": -10.3, "mean_absolute_difference_as_percent_of_the_mean_size": 5.0, "mean_absolute_difference_in_changes_between_members_as_percent_of_their_mean_size": 38.9}, "LDA against r²SCAN": {"on_each_member's_sign": {"agree": 3, "disagree": 0}, "on_each_pair's_order": {"agree": 1, "disagree": 0, "too_close_to_tell": 2}, "mean_difference": -12.0, "mean_absolute_difference_as_percent_of_the_mean_size": 5.9, "mean_absolute_difference_in_changes_between_members_as_percent_of_their_mean_size": 61.1}}}]}